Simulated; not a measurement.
{"formula": "Mo2SbSe2", "space_group": "P2_1/m", "property": "Bader charges", "method": {"name": "r²SCAN, with Bader's analysis of the density", "program": "our DFT code", "known_error": "In our tests on over 100 crystals, our DFT code's and VASP's mean charges of an element differed by 0.01 e in the median, and by about 0.3 e at most, in perchlorates, where our DFT code's match a calculation with all the electrons."}, "notes": ["Sites are numbered by element in the order of the structure's list, and are given only where an element's atoms differ by 0.05 e or more.", "A Bader charge is not an oxidation state: in a salt it's usually smaller, and in an alloy it also counts how the atoms share the space.", "Our own script averages the atoms' charges, and gives any maximum of the density on a bond between two like atoms of a non-metal or metalloid to those atoms.", "Electrons between the atoms, as in an electride, count as an atom's unless the density has a maximum there.", "The values leave out spin–orbit coupling."], "structure": {"cell": {"a": 6.68, "b": 3.281, "c": 9.523, "beta": 103.53}, "sites": [["Mo", "2e", 0.1009, 0.25, 0.1142], ["Mo", "2e", 0.3352, 0.25, 0.5162], ["Sb", "2e", 0.9914, 0.25, 0.6567], ["Se", "2e", 0.4901, 0.25, 0.3005], ["Se", "2e", 0.7272, 0.25, 0.0147]], "relaxed_in": "r²SCAN", "starting_structure": "a calculated one from the Alexandria database"}, "values": {"mean_charges_e": {"Mo": 0.77, "Sb": -0.37, "Se": -0.59}, "charges_of_unlike_sites_e": {"Mo1": 0.81, "Mo2": 0.73, "Se1": -0.64, "Se2": -0.53}, "mean_basin_volumes_Å3": {"Mo": 15.1, "Sb": 26.1, "Se": 22.7}}, "ground_state": {"method": "r²SCAN", "program": "our DFT code", "energy_above_hull_meV_per_atom": 46, "magnetic_order": "none"}, "run_times": {"this_property": ["Our DFT code, r²SCAN single point with Bader charges (10 atoms, 440 k-points, spin-polarised): 59 s on 16 vCPUs (AMD EPYC)."]}}